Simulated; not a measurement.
{"formula": "C14H10N4", "space_group": "P2_1/c", "property": "spin–orbit splittings at the band edges", "method": {"name": "r²SCAN with spin–orbit coupling", "program": "dft", "known_error": "In our tests on 11 semiconductors with no atom heavier than tellurium, r²SCAN's split-off energies were typically 5% under the measured ones (in Carrier and Wei, arXiv:cond-mat/0403409), while its gaps are usually too narrow, and its spin splittings have had only one test against measurement (Sakano et al., arXiv:1205.3005)."}, "notes": ["The bands, and so the gap, were made self-consistent with spin–orbit coupling, with no atom moved.", "The crystal has an inversion, which with time reversal keeps every level twofold, so no band's spins are split.", "Coordinates of k are in the reciprocal axes of the conventional cell.", "The remaining notes are on the crystal's structure and ground state.", "In a crystal of molecules, the gap in r²SCAN+rVV10 was typically 35 to 45% narrower than by G₀W₀ in our tests."], "values": {"r²SCAN_gap_without_the_coupling_eV": 4.33, "r²SCAN_gap_with_the_coupling_eV": 4.33, "valence_top_at": "zone-boundary point k = (0.5, 0, 0)", "conduction_bottom_at": "Γ", "valence_spin_splitting_meV": 0, "valence_spin_splitting_coefficient_α_eV_Å": 0, "conduction_spin_splitting_meV": 0, "conduction_spin_splitting_coefficient_α_eV_Å": 0}, "structure": {"cell": {"a": 8.627, "b": 8.172, "c": 8.087, "beta": 107.78}, "sites": [["C", "4e", 0.0623, 0.0754, 0.1621], ["C", "4e", 0.1008, 0.5921, 0.4343], ["C", "4e", 0.1226, 0.165, 0.3335], ["C", "4e", 0.1655, 0.5185, 0.5959], ["C", "4e", 0.1811, 0.0577, 0.4829], ["C", "4e", 0.3436, 0.5377, 0.6987], ["C", "4e", 0.4349, 0.6331, 0.6099], ["H", "4e", 0.0236, 0.2382, 0.3529], ["H", "4e", 0.1795, 0.6631, 0.3802], ["H", "4e", 0.2222, 0.2489, 0.3352], ["H", "4e", 0.3589, 0.5967, 0.8246], ["H", "4e", 0.4033, 0.0818, 0.2283], ["N", "4e", 0.2275, 0.5283, 0.1012], ["N", "4e", 0.5057, 0.7093, 0.5368]], "relaxed_in": "r²SCAN+rVV10", "starting_structure": "a measured one from the Crystallography Open Database"}, "ground_state": {"method": "r²SCAN+rVV10", "program": "dft", "energy_above_hull_meV_per_atom": 277, "magnetic_order": "none"}, "notes_on_the_results": {"notes": ["Without the coupling, neither edge is a threefold level that lies clear of the other bands, so no split-off energy is given.", "The remaining notes are on the crystal's structure and ground state.", "Its volume ends 5% smaller than in the measured structure from which it began. The calculation leaves out thermal and zero-point expansion."]}, "run_times": {"this_property": ["r²SCAN single point, 2 runs (56 atoms): 6 s (72 k-points) and 11 s (3×3×3 k-mesh) on 16 vCPUs.", "r²SCAN single point with band energies, 2 runs (56 atoms, 3×3×3 k-mesh): 8 s (bands at 56 k-points) and 10 s (bands at 20 k-points) on 16 vCPUs.", "r²SCAN+SOC single point with band energies (56 atoms, 3×3×3 k-mesh, with a search for the band edges over many further k-points): 58 s on 16 vCPUs (Intel Xeon).", "Together these used 25 vCPU-minutes."]}}